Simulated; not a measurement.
{"formula": "HgWCl4", "space_group": "P-1", "property": "refractive index and optical absorption", "method": {"name": "r²SCAN+U+rVV10 by independent particles, moved to HSE06's gap, without excitons, local fields, phonons or spin–orbit coupling", "program": "dft", "known_error": "We have no test on magnets, and in our tests on 54 other crystals with direct gaps over 1.2 eV, it missed the refractive index measured below the gap by 3% on average."}, "notes": ["In a magnet one shift for all transitions is crude, and those within an ion's own shell, which colour many such crystals, are missing. If p, d or f levels of Hg and W form a band edge, spin–orbit coupling mixes them, which can brighten a weak or forbidden transition, though not one that parity forbids, and can shrink the spread between polarisations.", "Spin–orbit coupling, which is left out, may change the gap and this spectrum.", "The onsets share the error of HSE06's gap. In our one test on a magnet of a 4d or 5d metal HSE06's gap was about 2 eV wider than the measured one, and in 44 magnetic insulators of 3d metals it missed by 0.7 eV on average.", "The remaining notes are on the crystal's structure and ground state.", "The magnetic orders were compared without spin–orbit coupling, which is strong on W, and can change which is lowest.", "r²SCAN+U+rVV10 can choose the wrong magnetic order, or give one to a crystal that really has none."], "caution": "The crystal's structure or ground state is in some doubt; see the notes after the results.", "values": {"refractive_index_at_long_wavelengths": 2.22, "electronic_permittivity": 4.92, "refractive_index_at_589_nm": 2.46, "refractive_index_at_589_nm_by_polarisation": {"at 42° from c": 2.21, "at 43° from b": 2.25, "at 41° from a": 2.88}, "birefringence_at_long_wavelengths": 0.321, "birefringence_at_589_nm": 0.665, "abbe_number": null, "onset_of_direct_absorption_at_1_per_μm_eV": 2.31, "onset_above_band_gap_eV": 0.05, "onset_of_direct_absorption_at_10_per_μm_eV": 2.48, "direct_absorption_at_589_nm_per_μm": 0, "efficiency_of_an_ideal_solar_cell_0.5_μm_thick_by_direct_absorption_percent": 15.7}, "structure": {"cell": {"a": 6.193, "b": 6.221, "c": 7.966, "alpha": 81.81, "beta": 75.12, "gamma": 81.66}, "sites": [["Hg", "2i", 0.1228, 0.1205, 0.0452], ["W", "2i", 0.2789, 0.5579, 0.3874], ["Cl", "2i", 0.0989, 0.2327, 0.5505], ["Cl", "2i", 0.2241, 0.4747, 0.1104], ["Cl", "2i", 0.3452, 0.6557, 0.6595], ["Cl", "2i", 0.4401, 0.8858, 0.229]], "relaxed_in": "r²SCAN+U+rVV10 (U = 3 eV on W)", "starting_structure": "a calculated one from the Alexandria database"}, "ground_state": {"method": "r²SCAN+U+rVV10", "program": "dft", "energy_above_hull_meV_per_atom": 16, "magnetic_order": "antiferromagnetic"}, "notes_on_the_results": {"notes": ["Every transition is moved down by 0.15 eV, which makes the least direct gap 2.30 eV, as in HSE06. The band gap in HSE06 is 2.25 eV, and without phonons nothing is absorbed between the two.", "The transition across r²SCAN+U+rVV10's least direct gap is weak: its Kane energy 2|p|²/m is 0.17 eV, as a mean over polarisations. The first transition at that point whose mean Kane energy is 1 eV or more lies 1.04 eV higher.", "Some polarisation reaches 1 per μm at 2.30 eV, and at 2.48 eV all of them do, a spread of 0.18 eV. The first polarisation lies at 35° from c and the last at 42° from c, 76° apart.", "Up to 9 eV, the mean ε₂, smoothed by 0.1 eV, has peaks of 2.8 at 2.6 eV, 2.7 at 3.5 eV, 2.6 at 4.3 eV and 5.0 at 6.9 eV.", "The mean index rises by 0.2821 from 656 to 486 nm, for an Abbe number of 5.2, which doesn't count, since the crystal absorbs at or near those wavelengths.", "Sunlight (AM1.5G) offers 9.7 mA/cm² above the band gap of 2.25 eV, of which a film 500 nm thick on a mirror, with no reflection at its front, absorbs 8.8. With only the radiative loss of a perfect absorber with that gap, a film's efficiency would be 15.7%.", "The remaining notes are on the crystal's structure and ground state.", "The crystal's relaxation began in space group C2/c with 12 atoms in the primitive cell, and didn't keep that symmetry.", "Against the structure on which the magnetic orders were first compared, the lowest one's relaxation strains the crystal by up to 1.7% and shifts atoms by up to 0.05 Å.", "A U works against bonds between atoms of Mo or W, and favours moments in their place. In this crystal, atoms of Mo or W have moments, and their polyhedra share edges or faces. Not all such neighbours really bond. But if these do, their moments, their couplings and the gap may be false, and a form with shorter bonds may be more stable.", "The gap in r²SCAN+U+rVV10 may be too narrow, but a U on Mo or W can also open a gap in a crystal that is really a metal."]}, "run_times": {"this_property": ["HSE06 single point with band energies (24 atoms, 18 k-points, bands at 7 k-points, spin-polarised): 32 s on 32 vCPUs (AMD EPYC).", "PBEsol+U single point (24 atoms, 6 k-points, spin-polarised): 7 s on 4 vCPUs (AMD EPYC).", "HSE06 single point (24 atoms, 18 k-points, spin-polarised): 21 s on 32 vCPUs (AMD EPYC).", "r²SCAN+U+rVV10 single point with independent-particle optics (24 atoms, 72 k-points, 36-point k-mesh for the optics, 251 bands, k·p interpolation between the k-points, spin-polarised): 71 s on 16 vCPUs (AMD EPYC).", "r²SCAN+U+rVV10 single point with independent-particle optics (24 atoms, 72 k-points, 1 k-point for the optics, 62 empty bands, spin-polarised): 1.8 min on 16 vCPUs (Intel Xeon).", "Together these used 76 vCPU-minutes."]}}